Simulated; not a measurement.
{"formula": "PrAsO4", "space_group": "I4_1/a", "property": "Seebeck coefficient against doping and temperature", "of": {"carriers": "electrons"}, "method": {"name": "Boltzmann equation at a constant relaxation time, on HSE06's bands without spin–orbit coupling, as our own script fitted them to its levels and r²SCAN's", "program": "Our DFT code and BoltzTraP2 26.3.1", "known_error": "In our only tests with gaps over 1 eV in r²SCAN, on three oxides and TiCoSb, whose gaps reach 2.2 eV, it fell short of all 14 measured coefficients, typically by a third. Those tests were with spin–orbit coupling."}, "notes": ["BoltzTraP2 interpolated the bands from 241 k-points that symmetry leaves distinct, and misses further points near the edges by about 1 meV.", "Each mass is that of one parabolic band with as many electrons and the same conductivity or Seebeck coefficient.", "The values without an axis are for grains of all orientations side by side.", "While one sign of carrier conducts, the coefficient depends on how the relaxation time changes with energy, and not on its length. The second set of values has scattering in proportion to the density of states, which in doped crystals missed measurements by more, nearly always falling short, and sometimes had the wrong sign.", "Doping only moves the Fermi level in the static crystal's bands, which is crude at 10²¹ per cm³. Phonon drag and polarons are left out, and whether the crystal can be so doped or so heated isn't calculated.", "The remaining notes are on the crystal's structure and ground state.", "Pr is calculated as trivalent, with its 4f electrons held in the core, so their moment and levels are left out. Its PAW file is pslibrary's, regenerated with an added f projector that was set by agreement with VASP.", "Pr's filled 4f level can really lie above the anions' bands, and narrow the gap greatly.", "The gap in r²SCAN is usually too narrow, unless a real 4f level lies inside it."], "caution": "Some of these results are doubtful; see the notes after them.", "structure": {"origin_choice": 2, "cell": {"a": 5.15, "c": 11.743}, "sites": [["Pr", "4a", 0, 0.25, 0.125], ["As", "4b", 0, 0.25, 0.625], ["O", "16f", 0.1324, 0.0049, 0.702]], "relaxed_in": "r²SCAN", "starting_structure": "a calculated one from the Materials Project"}, "values": {"net_doping_per_cm3": [1e+18, 1e+19, 1e+20, 1e+21], "seebeck_coefficient_microvolt_per_K": {"300 K": [-548, -363, -222, -93], "600 K": [-715, -517, -325, -150], "900 K": [-767, -569, -372, -181]}, "seebeck_coefficient_with_scattering_by_density_of_states_microvolt_per_K": {"300 K": [-373, -183, -33, -53], "600 K": [-542, -345, -165, -82], "900 K": [-641, -443, -254, -120]}, "seebeck_coefficient_by_axis_microvolt_per_K": {"a": {"300 K": [-565, -379, -232, -95], "600 K": [-722, -524, -331, -152], "900 K": [-770, -572, -374, -182]}, "c": {"300 K": [-497, -312, -180, -83], "600 K": [-682, -485, -298, -140], "900 K": [-750, -552, -356, -174]}}, "conductivity_over_relaxation_time_1e18_per_ohm_m_s": {"300 K": [0.041, 0.4, 3.4, 27], "600 K": [0.029, 0.29, 2.8, 25], "900 K": [0.025, 0.25, 2.5, 23]}, "conductivity_over_relaxation_time_by_axis_1e18_per_ohm_m_s": {"a": {"300 K": [0.046, 0.45, 4.1, 34], "600 K": [0.036, 0.36, 3.5, 32], "900 K": [0.032, 0.32, 3.2, 30]}, "c": {"300 K": [0.031, 0.29, 2.0, 12], "600 K": [0.015, 0.15, 1.4, 11], "900 K": [0.012, 0.12, 1.1, 10]}}, "fermi_level_above_the_conduction_band_bottom_eV": {"300 K": [-0.07, -0.01, 0.06, 0.16], "600 K": [-0.26, -0.14, -0.01, 0.14], "900 K": [-0.46, -0.28, -0.1, 0.1]}, "conductivity_mass_in_electron_masses": {"300 K": [0.69, 0.71, 0.83, 1.1], "600 K": [0.97, 0.98, 1.0, 1.1], "900 K": [1.1, 1.1, 1.1, 1.2]}, "seebeck_mass_in_electron_masses": {"300 K": [1.5, 1.7, 2.5, 3.3], "600 K": [2.8, 2.8, 2.9, 3.1], "900 K": [2.8, 2.8, 2.8, 2.7]}, "highest_power_factor_over_relaxation_time_1e10_W_per_m_K2_s": {"300 K": 25, "600 K": 56, "900 K": 76}, "doping_at_that_power_factor_per_cm3": {"300 K": 5e+20, "600 K": 9e+20, "900 K": 1e+21}, "seebeck_coefficient_at_that_power_factor_microvolt_per_K": {"300 K": -128, "600 K": -158, "900 K": -181}, "gap_of_these_bands_eV": 6.22}, "ground_state": {"method": "r²SCAN", "program": "our DFT code", "energy_above_hull_meV_per_atom": 0, "magnetic_order_without_4f_moments": "none"}, "notes_on_the_results": {"notes": ["The bands are r²SCAN's, corrected by a fit to HSE06's own levels at 56 k-points. Near the edges the fit misses a point that is left out of it by about 3 meV, on average.", "The bands have a gap of 6.22 eV, against a gap of 5.03 eV in r²SCAN. The 4f electrons of Pr are held in the core. That leaves out their moments, which would scatter the carriers, and their levels, which may lie in the gap and trap them.", "Within 0.3 eV of their bottom, the conduction bands have minima at Γ (one valley) and at a point near k = (0.13, 0.5, 0.01) (4 valleys, 0.07 eV higher). Here k is in the reciprocal axes of the conventional cell. Valleys with a barrier of under 15 meV between them count as one.", "These bands leave out spin–orbit coupling, which our DFT code can't give with the PAW files that we made to hold 4f in the core. It would change the coefficient wherever it splits or moves a band's edge. In VASP's r²SCAN, the bands have a gap of 4.94 eV with it, and a gap of 4.95 eV without.", "The highest power factor is sought among the dopings of 10¹⁷ to 10²¹ per cm³ that give the coefficient the carriers' own sign, and leave the Fermi level within 0.5 eV of the gap. At 900 K it is still rising at one of those limits."]}, "run_times": {"this_property": ["Our DFT code, r²SCAN single point with band energies, 4 runs (12 atoms, 75 k-points): from 10 s (bands at 6 k-points) to 16 s (bands at 65 k-points) on 4 vCPUs (Intel Xeon), summing to 53 s.", "Our DFT code, r²SCAN single point with band energies (12 atoms, 75 k-points, bands at 195 k-points): 8 s on 16 vCPUs (Intel Xeon).", "Gaussian-process model of a hybrid's correction to the bands, 3 runs: 2 s each on 4 vCPUs (AMD EPYC), summing to 6 s.", "Our DFT code, HSE06 single point with band energies, 2 runs (12 atoms, 32 k-points, light settings): 65 s (bands at 20 k-points) and 2.1 min (bands at 28 k-points) on 16 vCPUs.", "BoltzTraP2, band interpolation and Boltzmann transport (12 atoms, 12 bands, 241 irreducible k-points): 7 s on 4 vCPUs (AMD EPYC).", "BoltzTraP2, band interpolation and search for valleys (12 atoms, 12 bands, 241 irreducible k-points): 4 s on 4 vCPUs (AMD EPYC).", "Together these used 57 vCPU-minutes."]}}